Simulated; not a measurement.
{"step": "AlH2(acac)* → AlH2* + acac*", "abbreviations": {"acac": "acetylacetonate, C5H7O2"}, "face": "Ni₂Al₃(10-11)", "about": "Part of a network of reactions for the thermal atomic layer deposition of Ni2Al3 on itself. The slab was cut from the crystal at rev-vdW-DF2's lattice (a = 4.023, c = 4.895 Å), and is 8.5 Å thick, with its lowest 56% of atoms held and Al outermost. In rev-vdW-DF2 it had the lowest surface energy of 27 endings of 9 low-index faces that aren't polar, each in its smallest cell, at chemical potentials midway between those of the film's equilibria with its two neighbouring solids. In rev-vdW-DF2's tests of this slab with Cl, CO and an adatom, a finer k-mesh than the energies' moved an energy of adsorption by up to 0.01 eV (0.9%), a wider cell (where the site was the same) by 0.01 eV (0.9%), and more held layers by 0.04 eV (2.9%), where the percentages are of those energies' mean size.", "method": "Plane-wave PAW DFT in our DFT code. rev-vdW-DF2 made the structures and vibrations, from starts that learned potentials proposed, and r²SCAN+rVV10, optB88-vdW and RPBE are single points on those structures. optB88-vdW is close kin to rev-vdW-DF2, so their agreement shows little, and RPBE has no dispersion, so it binds large fragments too weakly. A star marks what is adsorbed. Each fragment is alone in its cell on a clean face, where a film that grows is crowded and rough. Energies are electronic, with no zero-point energy unless they say so. The slab is Al60Ni30, with its lowest 50 atoms held, in a cell of 1.21 nm² by 25 Å, with a dipole correction. Its k-mesh is 2×2 shifted for structures and 3×3 for energies, which are extrapolated from a Gaussian smearing of 0.2 eV. Each energy had a search for lower electronic states. rev-vdW-DF2's also tested for a magnet, and the other methods have spin only where it found one. Wavenumbers are with the slab held still, so by the reduced mass the stretch of a bond to one of its atoms is too low, by up to about half where that atom is much the lighter. Reactants and products are each at their lowest found, and apart, from runs that aren't among those timed here. Free molecules and solids were relaxed in rev-vdW-DF2 too, in cells and meshes of their own, and each method has one cutoff for them and the slab. Atoms count as bonded within 1.22 times the sum of their covalent radii plus 0.1 Å, and hollows of different stacking aren't told apart.", "search": "The learned potential PET-MAD began 32 scans, and refined the lowest, which it also tried at 24 other places. Another learned potential climbed from 32 copies of the lowest tops. A second search began from a low pose of AlH2(acac)* that DFT had relaxed. DFT tried 4 of the lowest paths, and a lower one may exist. Moves between sites and conformers are taken to be faster than the step. One calculator jumped between all these structures, which is the likely cause of any warning on its trajectory's energy.", "known_errors": ["Against 15 barriers of small molecules on Ru, Rh, Ir and NiAl, derived from measurements (three are those of functionals that match molecular beams, one of them RPBE), the mean absolute error was 0.41 eV (46% of the mean size) in rev-vdW-DF2, 0.50 (55%) in r²SCAN+rVV10, 0.35 (39%) in optB88-vdW and 0.16 (18%) in RPBE. On average rev-vdW-DF2 put the 7 from the gas 0.56 eV (77%) too low, the 5 splittings on the surface 0.29 eV (31%) too low and the 3 recombinations 0.28 eV (22%) too high. In rev-vdW-DF2, 29 differences between them of over 0.2 eV (0.87 on average) were 58% off, and 86% had the right sign. So rev-vdW-DF2 missed our pass mark (0.2 eV and 25%, with differences under 50% off and 85% right in sign). RPBE met it. Trends between faces are barely tested. No measured case had a halogen, a precursor or a large ligand, or was on Mo or a silicide.", "In all 26 whole reactions that were checked against tabulated enthalpies (of metal halides, carbonyls and RuO₄), all four methods put the way from the gaseous precursor to the film too far uphill, by a mean 1.6 to 1.9 eV a molecule (47% to 57% of the mean size). Their spread doesn't show this error, and how it's shared among the steps is unknown.", "A random 162 steps were searched again on PET-MAD alone, about three times as hard and from another seed. In rev-vdW-DF2 its top was over 0.1 eV lower (about 14% of a typical barrier) in 24, and that much higher in 11. Only 10 of the lower ones were converged saddles that lead to the products, and those were at most 0.5 eV lower.", "As a test of the program alone, VASP made r²SCAN+rVV10 single points on the same structures for 1099 steps of smaller fragments without spin. Its barriers differed from our DFT code's by a mean 0.004 eV (0.6% of their mean size), and by at most 0.03."], "outcome": "The top is a saddle that was converged on DFT's forces, with a negative curvature along its mode. DFT relaxations from its two sides gave the structures before and after it. Those could stop at 0.05 eV/Å, so either may be a shelf and no true minimum.", "top_above_the_reactants_eV": {"rev-vdW-DF2": 0.84, "r²SCAN+rVV10": 0.98, "optB88-vdW": 0.83, "RPBE": 0.95, "range": "0.15 eV, 17% of their mean size (0.15 eV without RPBE)"}, "top_above_the_free_molecule_eV": {"rev-vdW-DF2": -2.18, "r²SCAN+rVV10": -2.31, "optB88-vdW": -2.28, "RPBE": -0.56, "range": "1.75 eV, 95% of their mean size (0.13 eV without RPBE)", "signs": "agree"}, "reaction_energy_eV": {"rev-vdW-DF2": 0.34, "r²SCAN+rVV10": 0.36, "optB88-vdW": 0.37, "RPBE": 0.38, "range": "0.04 eV, 11% of their mean size (0.03 eV without RPBE)", "signs": "agree"}, "rates": {"about": "By transition-state theory, at kT/h over the highest in free energy of the top and the two sides, with no tunnelling, diffusion or count of equivalent paths. Where two fragments meet, a constant is per site, and is to be multiplied by both coverages. The adsorbate's atoms vibrate harmonically on a rigid slab, with imaginary modes and those under 50 cm⁻¹ raised to that, which understates the entropy of what is loosely bound.", "°C": [200, 300, 400], "forward": {"rev-vdW-DF2_zero_point_change_to_the_top_eV": -0.04, "rev-vdW-DF2_prefactor_over_the_top_at_300_°C_per_s": "1.3e+13", "log10_rate_constant_per_s": {"rev-vdW-DF2": [4.6, 6.1, 7.2], "r²SCAN+rVV10": [3.1, 4.9, 6.1], "optB88-vdW": [4.6, 6.1, 7.2], "RPBE": [3.4, 5.1, 6.3], "range": [1.5, 1.2, 1.1], "range_without_RPBE": [1.5, 1.2, 1.1]}}, "backward": {"rev-vdW-DF2_zero_point_change_to_the_top_eV": -0.03, "rev-vdW-DF2_prefactor_over_the_top_at_300_°C_per_s": "5.7e+12", "log10_rate_constant_per_s": {"rev-vdW-DF2": [7.7, 8.6, 9.3], "r²SCAN+rVV10": [6.4, 7.6, 8.4], "optB88-vdW": [8.0, 8.9, 9.5], "RPBE": [6.9, 8.0, 8.7], "range": [1.6, 1.3, 1.1], "range_without_RPBE": [1.6, 1.3, 1.1]}}, "from_the_gas": {"about": "Of an ideal gas that is trapped at every collision, and then either leaves or takes this step, on 15 sites a nm².", "collisions_per_site_and_s_at_10_Pa": [7100.0, 6500.0, 6000.0], "log10_chance_per_collision": {"rev-vdW-DF2": [0.0, 0.0, 0.0], "r²SCAN+rVV10": [0.0, 0.0, 0.0], "optB88-vdW": [0.0, 0.0, 0.0], "RPBE": [-0.8, -1.7, -2.4], "range": [0.8, 1.7, 2.4], "range_without_RPBE": [0.0, 0.0, 0.0]}}}, "in_rev-vdW-DF2": {"apart": {"AlH2(acac)*": "Al to 4 Al; C to 1 Al; O to 1 Al (×2); H to 1 Al", "AlH2*": "Al to 4 Al; H to 1 Al (×2)", "acac*": "O to 1 Al; C to 1 Al (×2); O to 2 Al"}, "along_the_path": {"before": {"eV_against_the_top_on_the_structures_mesh": -0.37, "parting_Al1–O15_Å": 1.88, "bonded": "Al to 4 Al; O to 1 Al (×2); C to 1 Al; H to 1 Al"}, "top": {"eV_against_the_top_on_the_structures_mesh": 0.0, "parting_Al1–O15_Å": 2.31, "bonded": "Al to 3 Al; O to 1 Al; C to 1 Al (×2); O to 2 Al; H to 1 Al"}, "after": {"eV_against_the_top_on_the_structures_mesh": -0.06, "parting_Al1–O15_Å": 3.14, "bonded": "Al to 2 Al; O to 1 Al; C to 1 Al (×2); O to 2 Al; H to 1 Al"}}, "at_the_top": {"bonds_to_the_slab_Å": {"Al1–Al(s)": [2.61, 2.84, 2.88], "O7–Al(s)": [1.9], "C8–Al(s)": [2.32], "C10–Al(s)": [2.11], "O15–Al(s)": [1.88, 2.04], "H16–Al(s)": [1.74]}, "own_bonds_Å": {"C2–C6": 1.5, "C6–O7": 1.32, "C6–C8": 1.4, "C8–C10": 1.51, "C10–C11": 1.52, "Al1–O15": 2.31, "C10–O15": 1.51, "Al1–H16": 1.77, "Al1–H17": 1.59}, "bader_charge_e": -3.01, "bader_charges_e": {"Al1": 1.11, "C2": 0.01, "C6": 0.66, "O7": -1.33, "C8": -0.37, "C10": -0.19, "C11": 0.02, "O15": -1.45}, "work_function_eV": {"clean": 3.87, "with_it": 3.68}, "largest_move_of_a_slab_atom_Å": 0.35, "wavenumbers_cm-1": "63 91 116 124 138 154 160 190 201 243 253 261 281 328 411 422 471 487 515 528 555 584 690 715 815 883 936 983 994 998 1066 1119 1128 1182 1333 1343 1353 1367 1400 1406 1419 1430 1469 1834 2889 2904 2968 2976 2989 3034 3044", "structure_Å": "Al1 0.00 0.00 2.14; C2 -4.27 1.86 3.29; H3 -4.52 2.76 2.71; H4 -3.63 2.19 4.13; H5 -5.19 1.42 3.69; C6 -3.50 0.90 2.44; O7 -2.42 1.41 1.88; C8 -3.99 -0.38 2.14; H9 -4.88 -0.67 2.71; C10 -3.14 -1.56 1.73; C11 -2.82 -2.46 2.92; H12 -2.17 -3.30 2.61; H13 -3.75 -2.89 3.33; H14 -2.31 -1.90 3.72; O15 -1.84 -1.02 1.18; H16 1.29 -1.17 1.84; H17 -0.39 -0.26 3.66; Al(s) -1.96 0.75 0.17; Al(s) 1.46 -1.34 0.11; Al(s) 0.80 1.54 0.20; Al(s) -4.84 0.13 0.05; Al(s) -3.95 -2.59 0.07; Al(s) -1.07 -2.09 -0.16"}}, "notes": ["No barrier was sought between the gas and its adsorbed state."], "doubts": ["Some of these results are doubtful; see the notes after them."], "notes_on_the_results": {"doubts": ["On a rigid slab the saddle has no imaginary mode, so its lowest one is left out of the rates."]}, "run_times": ["a search for a fragment's poses with the learned potential PET-MAD (107 atoms): 1,053 s on 16 vCPUs (AMD EPYC).", "a search for a step's saddles with the learned potential PET-MAD, 2 runs (107 atoms): 1,311 to 2,784 s each on 16 vCPUs (Intel Xeon).", "rev-vdW-DF2 search for a saddle and its ends in our DFT code, with the learned potential PET-MAD choosing the steps, 3 runs (107 atoms): 698 to 1,970 s each on 16 vCPUs (AMD EPYC, Intel Xeon).", "rev-vdW-DF2 relaxation of a slab in our DFT code (90 atoms): 31 s on 16 vCPUs (AMD EPYC).", "rev-vdW-DF2 single point on a slab in our DFT code, with a search for lower electronic states, 3 runs (90 to 107 atoms): 43 to 650 s each on 16 vCPUs (Intel Xeon).", "r²SCAN+rVV10 single point on a slab in our DFT code, with a search for lower electronic states, 2 runs (90 to 107 atoms): 135 to 279 s each on 16 vCPUs (AMD EPYC, Intel Xeon).", "optB88-vdW single point on a slab in our DFT code, with a search for lower electronic states, 2 runs (90 to 107 atoms): 32 to 182 s each on 16 vCPUs (AMD EPYC, Intel Xeon).", "RPBE single point on a slab in our DFT code, with a search for lower electronic states, 2 runs (90 to 107 atoms): 42 to 67 s each on 16 vCPUs (AMD EPYC, Intel Xeon).", "searches for saddles and their ends with a learned potential, and not DFT (107 atoms): 9 s on one shared H100.", "rev-vdW-DF2 force constants of an adsorbate by finite differences in our DFT code, 3 runs (107 atoms): 412 to 993 s each on 16 vCPUs (AMD EPYC, Intel Xeon)."]}